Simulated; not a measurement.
{"formula": "SrPd12", "space_group": "I4/mmm", "property": "Bader charges", "method": {"name": "r²SCAN, with Bader's analysis of the density", "program": "our DFT code", "known_error": "In our tests on over 100 crystals, our DFT code's and VASP's mean charges of an element differed by 0.01 e in the median, and by about 0.3 e at most, in perchlorates, where our DFT code's match a calculation with all the electrons."}, "notes": ["Sites are numbered by element in the order of the structure's list, and are given only where an element's atoms differ by 0.05 e or more.", "A Bader charge is not an oxidation state: in a salt it's usually smaller, and in an alloy it also counts how the atoms share the space.", "Our own script averages the atoms' charges, and gives any maximum of the density on a bond between two like atoms of a non-metal or metalloid to those atoms.", "Electrons between the atoms, as in an electride, count as an atom's unless the density has a maximum there."], "caution": "The crystal's structure or ground state is in some doubt; see the notes after the results.", "structure": {"cell": {"a": 9.097, "c": 5.232}, "sites": [["Sr", "2a", 0, 0, 0], ["Pd", "8f", 0.25, 0.25, 0.25], ["Pd", "8i", 0.3544, 0, 0], ["Pd", "8j", 0.2769, 0.5, 0]], "relaxed_in": "r²SCAN", "starting_structure": "a calculated one from the Alexandria database"}, "values": {"mean_charges_e": {"Sr": 1.44, "Pd": -0.12}, "charges_of_unlike_sites_e": {"Pd1": -0.13, "Pd2": -0.07, "Pd3": -0.16}, "mean_basin_volumes_Å3": {"Sr": 17.2, "Pd": 16.6}}, "ground_state": {"method": "r²SCAN", "program": "our DFT code", "energy_above_hull_meV_per_atom": 42, "magnetic_order": "none", "kind_of_order_is_decided_in_this_method": false}, "notes_on_the_results": {"notes": ["The remaining notes are on the crystal's structure and ground state.", "The magnetic order is undecided, since the lowest states are too close to rank with confidence."]}, "run_times": {"this_property": ["Our DFT code, r²SCAN single point with Bader charges (13 atoms, 384 k-points): 41 s on 4 vCPUs (Intel Xeon)."]}}